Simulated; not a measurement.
{"formula": "BaGaTaO5", "space_group": "C2/c", "property": "lattice thermal conductivity", "of": {"temperature_K": 600}, "method": {"name": "the phonons' Boltzmann equation by relaxation times, with three-phonon and isotope scattering, and wave-like tunnelling between branches, on forces from r²SCAN", "program": "The DFT code and phono3py 4.13, with our own scripts for the force constants", "known_error": "In our tests near 300 K, some in PBEsol, crystals that were too anharmonic for this method or had imaginary modes came out at 0.3 to 4 times the measured value."}, "notes": ["The crystal is taken as perfectly ordered, and any mixing of its elements on one kind of site, as in a solid solution, would usually lower the conductivity, and greatly if their masses differ widely.", "Wavevectors q are in the reciprocal axes of the conventional cell.", "The values leave out spin–orbit coupling.", "The remaining notes are on the crystal's structure and ground state.", "In a wide-gap oxide of Ti, V, Nb, Ta, Mo or W, the gap in r²SCAN is typically 0 to 15% below the measured edge of absorption, by our tests."], "caution": "Some of these results are doubtful; see the notes after them.", "structure": {"cell": {"a": 7.081, "b": 9.457, "c": 7.555, "beta": 113.88}, "sites": [["Ba", "4e", 0, 0.3316, 0.25], ["Ga", "4e", 0, 0.6895, 0.25], ["Ta", "4a", 0, 0, 0], ["O", "4e", 0, 0.0544, 0.25], ["O", "8f", 0.0888, 0.1967, 0.599], ["O", "8f", 0.2074, 0.4324, 0.9063]], "relaxed_in": "r²SCAN", "starting_structure": "a calculated one from the Alexandria database"}, "values": {"conductivity_W_per_m_K": null}, "ground_state": {"method": "r²SCAN", "program": "dft", "energy_above_hull_meV_per_atom": 19, "magnetic_order": "none"}, "notes_on_the_results": {"notes": ["The conductivity isn't settled, since the fitted force constants give imaginary phonons, among them one of 14i cm⁻¹ at q = (0, 1/3, 0) (in the Brillouin zone of C2/c), moving the atoms mostly along c, with 37% of its kinetic energy on Ta, 33% on Ba, 17% on O and 13% on Ga, so the crystal may be unstable at 0 K in this method, though the error from the fit or the k-points can be as large in a soft mode.", "With the imaginary modes simply left out, phono3py gives 2.4 W/(m K) at 600 K, as a mean over directions, with principal values from 1.8 to 3.2. That is by relaxation times and tunnelling, and without four-phonon scattering. It may be far off, and counts as no value. In our test in DFT, five real crystals with modes of up to 110i cm⁻¹ came out at 0.3 to 1.9 times their measured conductivities.", "A separate calculation of its harmonic spectrum, by frozen waves, found no imaginary mode at its own wavevectors."]}, "run_times": {"this_property": ["Drawing of randomly displaced supercells: 2 s on 4 vCPUs (AMD EPYC).", "r²SCAN single point, 64 runs: from 7 s (80 atoms, 4 k-points) to 19 s (80 atoms, 9 k-points) on 16 vCPUs, summing to 14 min.", "r²SCAN single point, 26 runs: from 12 s (48 atoms, 4 k-points) to 29 s (64 atoms, 4 k-points) on 4 vCPUs (AMD EPYC), summing to 9.3 min.", "r²SCAN DFPT permittivity and Born charges with their ground state (16 atoms, 45 k-points, further k-points of its own for the field's response): 33 s on 16 vCPUs (AMD EPYC).", "phono3py, harmonic phonons, after a fit of force constants to given forces (16 atoms, 490 q-points): 96 s on 16 vCPUs (AMD EPYC).", "phono3py, phonon Boltzmann transport by relaxation times with three-phonon scattering, after a fit of force constants to given forces (16 atoms, 490 q-points): 5.1 min on 16 vCPUs (AMD EPYC).", "Together these used 6.2 vCPU-hours."]}}